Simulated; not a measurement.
{"formula": "Na3EuF6", "space_group": "R-3", "property": "relaxed structure and formation energy", "method": {"name": "r²SCAN", "program": "dft", "known_error": "On oxides and halides in our tests, it missed measured formation enthalpies by 0.07 eV per atom and volumes by 1% on average. Its competing phases and elements may have used any of our builds. Put on one zero, their energies agreed within 0.13 meV per atom in nine of ten, but about one magnetic run in fifty ended in another state."}, "notes": ["A learned potential took the relaxation's first steps, and DFT finished it. No distortion of lower symmetry was looked for, except any that an order of spins or orbitals brings, so the crystal may be unstable against one.", "The hull is built from a list of measured and predicted phases of these elements, in the same method. Most of those were relaxed by a learned potential and then loosely by DFT, which in a few left the potential's cell as it was.", "A label such as Na1 counts that element's sites, in the structure's order.", "The formation energy is relative to bcc Na, distorted bcc Eu (antiferromagnetic in r²SCAN) and F₂ molecules.", "Our list of phases has no other structure of this formula, so none was compared.", "r²SCAN puts Eu's filled 4f levels too high, which narrows the gap of a compound of divalent Eu or closes it, and its volume can be 5% too small. It also binds trivalent Eu too weakly, by about 0.6 eV for each Eu atom beyond its usual error, in our test against measurement.", "Beside the open 4f shell of trivalent Ce, Eu or Yb, the gap in r²SCAN usually opens at the 4f levels, and was 4 to 8 times too narrow in our tests on five oxides.", "r²SCAN can choose the wrong magnetic order, or give one to a crystal that really has none."], "caution": "Some of these results are doubtful; see the notes after them.", "values": {"formation_energy_eV_per_atom": -3.316, "energy_above_hull_meV_per_atom": 74, "cohesive_energy_eV_per_atom": 4.38, "band_gap_eV": 0.96, "gap_is_direct": true, "least_direct_gap_eV": 0.96, "density_g_per_cm3": 3.64, "volume_Å3_per_atom": 15.3, "magnetic_order": "ferromagnetic", "kind_of_order_is_decided_in_this_method": false, "net_moment_μB_per_formula_unit": 6.0, "dimensions_of_bonding": 3, "is_polar": false, "nearest_neighbours_Å": {"Na–F": 2.22, "Eu–F": 2.24}, "neighbours": {"Na1": "6 F at 2.31 Å [NaF₆ octahedron, angles 86 to 94°]", "Na2": "6 F (3 at 2.22 and 3 at 2.42 Å) [NaF₆ octahedron, angles 74 to 110°]", "Eu": "6 F at 2.24 Å [EuF₆ octahedron, angles 81 to 99°]", "F": "3 Na (1 at 2.22, 1 at 2.31 and 1 at 2.42 Å) and 1 Eu at 2.24 Å"}, "shortest_distances_of_other_pairs_Å": {"Na–Eu": 3.22, "Na–Na": 3.34}, "lowest_mixture_of_other_formulas": [{"formula": "NaEuF4", "space_group": "I4_1/amd", "share_of_atoms": 0.6, "formation_energy_eV_per_atom": -3.683, "structure_is_by_analogy": true}, {"formula": "NaF", "space_group": "Fm-3m", "share_of_atoms": 0.4, "formation_energy_eV_per_atom": -2.951, "structure_is_from": "the Materials Project"}], "energy_above_that_mixture_meV_per_atom": 74}, "structure": {"cell": {"a": 5.71, "c": 16.254}, "sites": [["Na", "3a", 0, 0, 0], ["Na", "6c", 0, 0, 0.3017], ["Eu", "3b", 0, 0, 0.5], ["F", "18f", 0.0192, 0.3036, 0.5909]], "relaxed_in": "r²SCAN", "before_relaxation": {"source": "a calculated one, made by putting other elements into a structure from the Materials Project or the Crystallography Open Database and relaxing it with the learned potential PET-OMat", "space_group": "R-3", "cell": {"a": 5.819, "c": 16.544}, "sites": [["Na", "3a", 0, 0, 0], ["Na", "6c", 0, 0, 0.3006], ["Eu", "3b", 0, 0, 0.5], ["F", "18f", 0.0178, 0.3012, 0.5907]]}}, "notes_on_the_results": {"notes": ["The lowest orders that were compared lie within 1 meV per magnetic atom of each other, so in this method the crystal would order only below about 10 K, if at all, unless other pairs of spins couple more strongly.", "Through its 6 F, Na1 shares edges with 6 Na, and corners with 6 Eu. Through its 6 F, Na2 shares a face with 1 Eu, edges with 6 Na, and corners with 3 Eu. Through its 6 F, Eu shares faces with 2 Na, and corners with 12 Na.", "Its Eu has a moment of about 6 μB, which marks it as trivalent, or nearly so. The real trivalent ion has no moment in its ground state, since its orbital moment, which is left out here, cancels its spin. r²SCAN also puts its one empty majority-spin 4f level at or just above the Fermi level, which closes any real gap or makes it far too narrow.", "The magnetic order is undecided, since the lowest states are too close to rank with confidence.", "A distortion to a lower symmetry strains the crystal by up to 0.7% and shifts atoms by up to 0.02 Å, which is averaged out in the structure that is given.", "The band gap is direct, at the zone-boundary point k = (0.5, 0, 0.5). Both edges of the gap belong to the majority spin. Here k is in the reciprocal axes of the conventional cell."]}, "run_times": {"relaxation_and_ground_state": ["r²SCAN single point, 3 runs (10 atoms, spin-polarised): from 21 s (5×5×5 k-mesh, light settings) to 27 s (200 k-points, light settings) on 4 vCPUs (Intel Xeon), summing to 74 s.", "r²SCAN single point, 2 runs (spin-polarised): 11 s (20 atoms, 100 k-points, light settings) and 48 s (10 atoms, 675 k-points) on 16 vCPUs (Intel Xeon).", "r²SCAN relaxation (10 atoms, 320 k-points, spin-polarised, 8 steps): 61 s on 16 vCPUs (Intel Xeon).", "r²SCAN single point, 15 runs (spin-polarised): from 4 s (10 atoms, 5×5×5 k-mesh, light settings) to 31 s (20 atoms, 144 k-points) on 16 vCPUs, summing to 3.1 min.", "r²SCAN relaxation, 2 runs (spin-polarised): 9 s (10 atoms, 5×5×5 k-mesh, 6 steps) and 36 s (20 atoms, 75 k-points, 5 steps) on 16 vCPUs.", "r²SCAN single point with band energies, 2 runs (10 atoms, 294 k-points, spin-polarised): 16 s (bands at 456 k-points) and 25 s (bands at 46 k-points) on 16 vCPUs.", "Together these used 1.8 vCPU-hours."]}}